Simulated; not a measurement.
{"formula": "K6BaBr8", "space_group": "Fm-3m", "property": "band gap under pressure", "method": {"name": "r²SCAN+rVV10, from cells of slightly less and more volume with the shape and atoms relaxed, at 0 K", "program": "dft", "known_error": "In our tests of r²SCAN on nine mostly stiff crystals without moments, the gap's dE/d ln V was on average 1.0 eV from the measured one and its dE/dP 7 meV per GPa, though a soft crystal's error per GPa can be many times that."}, "notes": ["The remaining notes are on the crystal's structure and ground state.", "The gap of a halide in r²SCAN+rVV10 is typically 25 to 35% too narrow, by our tests."], "values": {"gap_slope_with_pressure_meV_per_GPa": 172, "gap_slope_with_log_volume_eV": -2.36, "least_direct_gap_slope_with_log_volume_eV": -2.36, "hydrostatic_bulk_modulus_GPa": 13.7}, "structure": {"cell": {"a": 13.147}, "sites": [["K", "24d", 0, 0.25, 0.25], ["Ba", "4a", 0, 0, 0], ["Br", "8c", 0.25, 0.25, 0.25], ["Br", "24e", 0.2422, 0, 0]], "relaxed_in": "r²SCAN+rVV10", "starting_structure": "a calculated one from the Alexandria database"}, "ground_state": {"method": "r²SCAN+rVV10", "program": "dft", "energy_above_hull_meV_per_atom": 39, "band_gap_eV": 5.14, "magnetic_order": "none"}, "notes_on_the_results": {"notes": ["With 2% less and more volume (steps of 0.02 in ln V), and the shape and atoms relaxed, the pressure changes by +0.29 and −0.26 GPa, which is a bulk modulus of 13.7 GPa.", "The r²SCAN+rVV10 gap changes by +47 meV when squeezed and by −47 meV when stretched, so dE/d ln V is −2.36 eV and dE/dP is 172.5 meV per GPa.", "The gap stays direct, so the least direct gap has nearly the same slope."]}, "run_times": {"this_property": ["r²SCAN+rVV10 relaxation in a fixed cell, 3 runs (15 atoms, 4×4×4 k-mesh): from 7 s (1 step) to 9 s (3 steps) on 16 vCPUs, summing to 24 s.", "r²SCAN+rVV10 single point with band energies, 3 runs (15 atoms, 16 k-points): from 15 s (bands at 8 k-points) to 20 s (bands at 16 k-points) on 4 vCPUs (Intel Xeon), summing to 51 s.", "Together these used 9.8 vCPU-minutes."]}}